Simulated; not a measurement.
{"formula": "CsCeCu2Cl8", "space_group": "C2/m", "property": "effective masses", "method": {"name": "r²SCAN+U without spin–orbit coupling or phonons, as the bare bands' conductivity masses, averaged over each edge's carriers at 300 K", "program": "The DFT code and BoltzTraP2 26.3.1"}, "notes": ["A carrier's mass is the harmonic mean over directions.", "The distance to the next band is the least at one k-point, among the states within 0.1 eV of the edge.", "The masses are averaged over magnetic domains.", "The moments are held in their order, which a real crystal may have lost at 300 K. Another order, even of nearly the same energy, can halve or double a heavy mass.", "Values are capped at 50 mₑ. A heavier mass is only rough, and the interpolation's noise can make it far too light.", "These masses can depend strongly on the U, and with the same U two codes differed by a quarter in one of our tests. Real carriers in such a crystal may hop as small polarons, which are left out.", "The remaining notes are on the crystal's structure and ground state.", "r²SCAN binds monovalent Cu in halides too weakly against divalent Cu and the metal, by 0.3 to 0.5 eV for each Cu atom in our tests against measurement. So it makes the real CuCl, CuBr and CuI unstable, and halides with less Cu too stable.", "r²SCAN+U can choose the wrong magnetic order, or give one to a crystal that really has none."], "caution": "Some of these results are doubtful; see the notes after them.", "values": {"electron_mass_mₑ": 5.9, "electron_masses_by_direction_mₑ": {"along b": 3.7, "along a": 4.6, "normal to the ab plane": "over 50"}, "electron_density_of_states_mass_mₑ": 4.6, "effective_density_of_conduction_states_at_300_K_per_cm3": 2.5e+20, "distance_to_the_next_conduction_band_of_its_spin_eV": 0.02, "hole_mass_mₑ": "over 50", "hole_masses_by_direction_mₑ": {"along b": "over 50", "at 3° from [10−1]": "over 50", "at 5° from [101]": "over 50"}, "hole_density_of_states_mass_mₑ": 21, "effective_density_of_valence_states_at_300_K_per_cm3": 2.4e+21, "distance_to_the_next_valence_band_of_its_spin_eV": 0.69}, "structure": {"cell": {"a": 9.448, "b": 7.499, "c": 10.855, "beta": 92.43}, "sites": [["Cs", "2a", 0, 0, 0], ["Ce", "2c", 0, 0, 0.5], ["Cu", "4i", 0.3864, 0, 0.7072], ["Cl", "4i", 0.2945, 0, 0.5122], ["Cl", "4i", 0.3413, 0, 0.901], ["Cl", "8j", -0.0008, 0.2287, 0.7016]], "relaxed_in": "r²SCAN+U (U = 1 eV on Ce)", "starting_structure": "a calculated one from the Alexandria database"}, "ground_state": {"method": "r²SCAN+U", "program": "dft", "energy_above_hull_meV_per_atom": 98, "magnetic_order": "antiferromagnetic"}, "notes_on_the_results": {"notes": ["Electrons: 3.67 mₑ along b, 4.62 along a and 63 normal to the ab plane, with a harmonic mean of 5.94. Their density-of-states mass, with all bands and valleys, is 4.58 mₑ. At the edge's own wavevector, the next band of its spin lies 0.17 eV higher. Among the states within 0.1 eV of the edge, that vertical distance falls to about 0.02 eV.", "Holes: 870 mₑ along b, 5200 at 3° from [10−1] and 12000 at 5° from [101], with a harmonic mean of 2100. Their density-of-states mass, with all bands and valleys, is 20.6 mₑ. At the edge's own wavevector, the next band of its spin lies 0.71 eV lower. Among the states within 0.1 eV of the edge, that vertical distance falls to about 0.69 eV.", "The gap of these bands, 0.16 eV, is well under HSE06's, 2.18, but HSE06 can overstate the gaps of such compounds, so either may be the nearer.", "The conduction band may be cerium's 4f, which r²SCAN misplaces.", "The magnetic cell is twice as large as the crystal's primitive cell. That folds the bands, so the next band can be the same one, brought from another wavevector.", "The remaining notes are on the crystal's structure and ground state.", "The crystal has moments on Cu, which has no U, and in our tests on such compounds so narrow a gap in r²SCAN+U was typically a seventh of HSE06's."], "on_the_method": {"known_error": "We have no test on magnets or on bands as narrow as its electrons' and holes', whose masses depend strongly on the functional and the U, and whose real carriers often hop as small polarons."}}, "run_times": {"this_property": ["r²SCAN+U single point with band energies, 4 runs (24 atoms, 128 k-points, spin-polarised): from 8.2 min (bands at 149 k-points) to 11 min (bands at 320 k-points) on 16 vCPUs (Intel Xeon), summing to 37 min.", "BoltzTraP2, band interpolation and Boltzmann transport (24 atoms, 6 bands, 175 irreducible k-points): 2 s on 4 vCPUs (AMD EPYC).", "Together these used 9.8 vCPU-hours."]}}